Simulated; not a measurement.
{"formula": "SrZnOS", "space_group": "Cmc2_1", "property": "electronic permittivity and Born charges", "method": {"name": "HSE06 perturbation theory, with the ions held, on the structure from r²SCAN", "program": "dft", "known_error": "In our tests of HSE06 on 19 crystals without moments, the electronic permittivity was typically 2% from the measured one, and at worst 35% too low."}, "notes": ["The indices and the reflectance, at normal incidence, hold well below the gap and above the vibrations, and the polarisability is by Clausius and Mossotti's relation. A single permittivity is a mean over directions, and the single index and the reflectance follow from the mean electronic permittivity. The principal indices are listed lowest first, and the birefringence is their spread.", "Tensors have x along a and y in the plane of a and b, and a Born tensor is that of the atom at its site's listed position, with a row for each direction of the field.", "The structure's stability wasn't tested in HSE06.", "The remaining notes are on the crystal's structure and ground state.", "The gap in r²SCAN is typically 20 to 30% too narrow, by our tests."], "structure": {"cell": {"a": 3.917, "b": 13.339, "c": 5.969}, "sites": [["Sr", "4a", 0, 0.1511, 0], ["Zn", "4a", 0, 0.4325, 0.076], ["O", "4a", 0, 0.4454, 0.4052], ["S", "4a", 0, 0.1664, 0.4978]], "relaxed_in": "r²SCAN", "starting_structure": "a calculated one from the Open Quantum Materials Database"}, "values": {"electronic_permittivity": 4.05, "refractive_index": 2.01, "principal_refractive_indices": [1.961, 1.966, 2.105], "birefringence": 0.144, "reflectance_below_the_gap": 0.113, "electronic_polarisability_Å3_per_formula_unit": 9.38, "electronic_permittivity_tensor": [[4.43, 0, 0], [0, 3.87, 0], [0, 0, 3.84]], "born_charges_e": [{"site": "Sr", "mean": 2.46, "tensor": [[2.58, 0, 0], [0, 2.37, 0.17], [0, 0.27, 2.42]]}, {"site": "Zn", "mean": 2.03, "tensor": [[2.23, 0, 0], [0, 1.98, -0.02], [0, -0.2, 1.87]]}, {"site": "O", "mean": -2.35, "tensor": [[-2.2, 0, 0], [0, -2.5, -0.47], [0, -0.33, -2.37]]}, {"site": "S", "mean": -2.13, "tensor": [[-2.61, 0, 0], [0, -1.86, 0.1], [0, 0.07, -1.92]]}]}, "ground_state": {"method": "r²SCAN", "program": "dft", "energy_above_hull_meV_per_atom": 9, "magnetic_order": "none"}, "notes_on_the_results": {"notes": ["The remaining notes are on the crystal's structure and ground state.", "The crystal lies 9 meV per atom above another structure of this formula, one from OQMD in space group P6_3mc."]}, "run_times": {"this_property": ["HSE06 single point (8 atoms, 24 k-points): 9 s on 16 vCPUs (AMD EPYC).", "HSE06 DFPT permittivity and Born charges with their ground state (8 atoms, 24 k-points, further k-points of its own for the field's response): 1.9 min on 16 vCPUs (AMD EPYC).", "Together these used 33 vCPU-minutes."]}}